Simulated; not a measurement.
{"formula": "K3CuF6", "space_group": "P-1", "property": "electric field gradients and quadrupole couplings", "method": {"name": "r²SCAN", "program": "dft", "known_error": "In our tests on 74 crystals, none a known magnet or with a U, 83 quadrupole couplings lay typically 10% from the measured ones, but small ones can be far off, and in four salts with nearly degenerate d orbitals Fe's Mössbauer splittings were mostly 1.6 to 3 times too large."}, "notes": ["The gradients are for atoms at rest. Vzz is the tensor's principal value of largest size. A coupling is the size of eQVzz/h, for the isotope's tabulated quadrupole moment Q (Stone, IAEA, INDC(NDS)-0833, 2021). A site's number counts its element's sites in the structure's order.", "The gradients are those of the magnetic state, whose order, uneven filling of the orbitals or slight distortion can give a site a gradient or an asymmetry that the structure's symmetry forbids. Where it makes a site's atoms differ, the largest is given. An NQR line leaves out the hyperfine field of that order, which would split it.", "The remaining notes are on the crystal's structure and ground state.", "r²SCAN can choose the wrong magnetic order, or give one to a crystal that really has none."], "caution": "Some of these results are doubtful; see the notes after them.", "values": {"sites": {"K1": {"Vzz_1e21_V_per_m2": -1.35, "asymmetry": 0.45, "isotope": "39K", "quadrupole_coupling_size_MHz": 1.97, "highest_NQR_line_MHz": 1.02}, "K2": {"Vzz_1e21_V_per_m2": -1.03, "asymmetry": 0.74, "isotope": "39K", "quadrupole_coupling_size_MHz": 1.51, "highest_NQR_line_MHz": 0.819}, "Cu": {"Vzz_1e21_V_per_m2": 0.11, "asymmetry": 0.93, "Vzz_axis": "towards a neighbouring F", "isotope": "63Cu", "quadrupole_coupling_size_MHz": 0.583, "highest_NQR_line_MHz": 0.331}, "F1": {"Vzz_1e21_V_per_m2": 11.7, "asymmetry": 0.03}, "F2": {"Vzz_1e21_V_per_m2": 11.8, "asymmetry": 0.06}, "F3": {"Vzz_1e21_V_per_m2": 12.1, "asymmetry": 0.07}}}, "structure": {"cell": {"a": 5.935, "b": 5.992, "c": 6.156, "alpha": 62, "beta": 61.7, "gamma": 60.52}, "sites": [["K", "1a", 0, 0, 0], ["K", "2i", 0.2481, 0.2493, 0.2679], ["Cu", "1h", 0.5, 0.5, 0.5], ["F", "2i", 0.2371, 0.3308, 0.6679], ["F", "2i", 0.2436, 0.7831, 0.6449], ["F", "2i", 0.3789, 0.6893, 0.2048]], "relaxed_in": "r²SCAN", "starting_structure": "a calculated one from the Alexandria database"}, "ground_state": {"method": "r²SCAN", "program": "dft", "energy_above_hull_meV_per_atom": 0, "magnetic_order": "antiferromagnetic"}, "notes_on_the_results": {"notes": ["By Löwdin's projections, Cu's d orbitals hold 8.77 electrons, and dxy + dx²−y² − (dxz + dyz)/2 − dz² is 0.00, with z along the axis of Vzz. These counts move charge from anions to cations, so they compare only between sites with like neighbours, and to about 0.03 electron. A positive imbalance makes Vzz more positive, but uneven p orbitals, which aren't counted, often outweigh it.", "Where the asymmetry is near 1, Vzz's sign and axis say little.", "The remaining notes are on the crystal's structure and ground state.", "Without a U, the gap in r²SCAN of a compound with moments on an open d shell can be several times too narrow."]}, "run_times": {"this_property": ["r²SCAN single point with electric field gradients (20 atoms, 126 k-points, spin-polarised): 86 s on 16 vCPUs (Intel Xeon).", "r²SCAN single point (20 atoms, 126 k-points, spin-polarised): 1.8 min on 16 vCPUs (Intel Xeon).", "Together these used 52 vCPU-minutes."]}}